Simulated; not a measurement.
{"material": "amorphous SiO₂/largely crystalline HfO₂ with an oxide layer of 50% Tm and 50% Zr", "family": "dipole layers between amorphous silica and largely crystalline hafnia", "design": {"dopant": "Tm", "codopant": "Zr", "share": 50}, "added_cations_1e14_per_cm2": {"Tm": 3.63, "Zr": 3.63}, "method": "Learned potentials made this structure. NEP89 quenched the two films, and PET-MAD relaxed them, and then, with every mass set to 25 u, melted the middle of the stack at 5000 K, held it at 3200 K for 4.5 ps, cooled it to 1400 K in 9 ps and then to 100 K, and relaxed it. r²SCAN in our DFT code at 500 eV (PAW, Γ point, dipole correction) then relaxed it for up to 12 steps, towards 0.12 eV/Å. Atoms tagged 0 stayed where the potentials put them, and those tagged 2 moved as one body. The undoped stacks' and crystalline oxides' values were calculated beforehand in our DFT code, with the same PAW files. A threshold shift is the vacuum step of a blank, which is the same stack with a layer of HfO₂, less this stack's. The learned potential is poor for open 4f shells, so it melted Lu in place of Tm, and only the DFT relaxation tells the two apart. There Tm is trivalent, with its 4f electrons held in the core, so their levels are left out of the gap.", "check_against_measurements": "This method missed its check: for six elements, differences between mean shifts were 0.32 V off, where 0.25 was allowed and predicting no change gives 0.44. That supports a large change's direction, and not its size. The other quantities are unchecked. No measured shift was compared for Tm. No measured shift was compared for Zr.", "limits": "There is no silicon channel, gate metal or fixed charge, and the layer was put at the interface by hand. The potentials have no explicit long-range electrostatics. PET-MAD's energies favour large dipoles more than r²SCAN's do, so it probably exaggerates differences between layers. The slab's free faces can set its gap. The melt's height is fixed by an assumed volume for each oxide, which the added thickness mostly repeats.", "note": "This is one small glass. Its step scatters from glass to glass by 0.6 to 1.2 V, depending on the layer, so only the mean of many is a prediction. A state's shares are as our DFT code divides it among the atoms, and another division would give other shares.", "caution": "Some of these results are doubtful; see the notes after them.", "zero_of_the_shifts": "The blank only adds HfO₂ to HfO₂, which should shift nothing, yet its vacuum step lies 0.26 ± 0.05 V from that of the stack with no layer, for an unknown cause. So the zero of these shifts is unsure by about that much, and those from the blank were mostly more negative than the measured ones. This layer's mean shift is negative from the blank and positive from the stack with no layer, so the calculation doesn't show which way it moves a threshold.", "threshold_shift_of_all_cells_V": {"mean": -0.135, "standard_error": 0.071, "cells": 128, "mean_from_the_stack_with_no_layer": 0.13}, "r2SCAN": {"vacuum_step_hafnia_less_silica_eV": -1.298, "slab_gap_eV": 4.082, "highest_filled_state_shares": {"Si": 0.04, "O": 0.95, "Hf": 0.0, "Zr": 0.0, "Tm": 0.01}, "lowest_empty_state_shares": {"Si": 0.03, "O": 0.34, "Hf": 0.01, "Zr": 0.61, "Tm": 0.01}, "threshold_shift_V": 0.337, "largest_force_left_eV_per_angstrom": 0.092, "dopants": {"Tm": {"effective_coordination_number": 5.35, "oxygen_bond_angstrom": 2.187, "share_of_its_oxygens_on_Si": 0.24, "share_of_its_oxygens_on_Hf": 0.67}, "Zr": {"effective_coordination_number": 4.55, "oxygen_bond_angstrom": 2.034, "share_of_its_oxygens_on_Si": 0.44, "share_of_its_oxygens_on_Hf": 0.44}}, "Si_O_Si_bridges": 43, "oxygens_on_one_Si": 10, "O_O_bonds": 0}, "structure_from_the_learned_potentials": {"cell_angstrom": [10.5, 10.5, 29.0], "elements": "Si O Si O O Si Si O Si O O O O Si O Si O O O O Si O Si O O Si Si Si O O O O Si O O Si O O O Si O O O Si O Si O O O O O O O Si Si O O O O O O O Si Si Si O Si O O Si O O Hf Hf Hf Hf Hf O O O Hf Hf O Hf Hf O O O O O O Hf O O O O O O Hf Hf O Hf O O O O O O Hf O O O Hf O Hf O Hf Hf O O O O O Hf O Hf O O O O O Hf Hf O Hf Hf O O O O O O O O Zr Zr Tm Tm O Tm O O Zr O O O O O O Tm O O Zr O O O", "tags": "1111001010010000000001011110000101010010101000101011001100011111111100112221222221112211211212121111121211121212221211212212121212211221211121221111111111111111111111", "positions_angstrom": [[7.074, 4.777, 8.941], [6.774, 5.182, 11.919], [0.826, 1.874, 11.451], [1.906, 0.707, 11.236], [0.617, 8.298, 5.661], [5.634, 7.336, 8.342], [5.814, 3.948, 11.271], [6.863, 6.361, 8.791], [9.863, 7.885, 11.3], [8.092, 10.269, 7.737], [0.619, 5.64, 5.797], [5.081, 7.984, 9.666], [3.835, 1.949, 5.171], [0.667, 4.243, 6.627], [4.625, 6.351, 7.516], [8.202, 0.136, 6.143], [4.425, 3.103, 7.412], [7.179, 9.641, 5.331], [0.771, 4.534, 8.225], [8.822, 2.155, 8.372], [4.677, 1.736, 8.251], [5.768, 4.137, 9.652], [8.435, 2.931, 7.005], [2.536, 8.69, 9.418], [8.903, 4.681, 12.902], [3.212, 5.517, 11.604], [3.541, 0.815, 11.126], [1.352, 7.004, 6.257], [7.817, 1.752, 6.02], [5.42, 7.312, 5.169], [9.778, 3.491, 6.305], [0.005, 8.274, 9.876], [3.579, 0.453, 5.814], [7.739, 0.286, 13.042], [2.006, 3.444, 6.194], [3.744, 8.378, 10.448], [9.753, 10.49, 5.662], [1.272, 7.04, 7.89], [3.493, 7.105, 11.417], [5.799, 8.831, 5.736], [4.065, 9.76, 11.178], [2.869, 7.014, 5.708], [1.019, 2.864, 12.733], [7.788, 0.97, 8.786], [6.238, 1.427, 8.575], [0.658, 9.84, 6.159], [8.292, 4.507, 9.988], [2.009, 0.063, 5.604], [0.037, 5.032, 10.955], [0.725, 9.852, 7.768], [7.927, 0.372, 10.277], [9.176, 9.186, 11.964], [3.978, 0.544, 7.392], [3.627, 3.347, 6.016], [0.659, 7.56, 14.063], [0.903, 2.756, 10.088], [5.976, 8.555, 7.329], [4.214, 4.76, 5.418], [7.401, 4.099, 7.528], [2.408, 5.423, 13.024], [0.434, 7.355, 12.427], [3.951, 1.606, 9.732], [8.409, 5.261, 11.43], [1.012, 4.338, 9.81], [8.652, 0.219, 11.708], [4.402, 4.469, 11.84], [1.111, 8.493, 8.712], [8.66, 6.838, 11.177], [4.566, 9.791, 5.253], [4.319, 6.324, 5.913], [9.876, 1.236, 11.69], [2.434, 4.986, 10.27], [6.829, 4.517, 22.299], [9.416, 2.764, 23.397], [4.166, 9.766, 23.39], [2.517, 8.115, 18.341], [9.418, 9.763, 23.395], [8.269, 1.017, 23.823], [5.42, 6.264, 21.814], [2.698, 6.266, 22.01], [1.582, 4.517, 22.301], [5.323, 6.291, 19.762], [4.029, 7.903, 19.712], [10.317, 2.785, 19.673], [9.415, 6.262, 23.397], [5.46, 4.519, 23.774], [5.94, 9.631, 14.549], [4.008, 4.776, 19.523], [0.209, 8.019, 23.763], [0.325, 5.987, 14.647], [1.292, 4.516, 20.124], [1.582, 8.017, 22.294], [8.894, 9.878, 18.182], [8.268, 4.517, 23.825], [1.248, 1.008, 20.15], [0.209, 4.512, 23.771], [6.341, 9.623, 18.203], [9.251, 1.065, 19.934], [6.805, 5.058, 14.172], [2.416, 4.374, 18.26], [7.742, 4.909, 15.996], [6.831, 8.012, 22.295], [9.262, 4.608, 19.763], [2.695, 2.769, 22.014], [4.037, 1.012, 19.962], [5.976, 3.241, 14.482], [4.074, 1.459, 12.463], [0.171, 2.759, 21.815], [5.092, 2.826, 19.709], [7.95, 6.262, 22.003], [6.254, 3.182, 18.076], [5.416, 2.775, 21.814], [6.832, 1.016, 22.296], [2.695, 9.767, 22.002], [10.37, 9.821, 19.686], [5.458, 1.018, 23.762], [7.757, 1.05, 18.362], [5.054, 9.767, 19.741], [8.269, 8.009, 23.823], [1.333, 7.981, 20.148], [7.944, 2.768, 22.009], [3.019, 8.02, 23.82], [6.534, 1.12, 20.007], [4.166, 2.768, 23.4], [1.201, 9.66, 18.143], [1.58, 1.016, 22.296], [9.305, 8.004, 19.857], [3.019, 1.015, 23.821], [6.604, 1.076, 16.592], [0.168, 9.768, 21.81], [5.46, 8.017, 23.766], [7.819, 8.096, 18.427], [7.796, 4.585, 18.291], [3.018, 4.52, 23.831], [4.167, 6.267, 23.399], [0.009, 6.293, 19.663], [5.418, 9.762, 21.807], [9.139, 6.368, 17.941], [8.82, 2.766, 18.095], [6.579, 8.051, 20.184], [0.174, 6.262, 21.816], [1.126, 2.819, 18.116], [0.209, 1.012, 23.769], [7.942, 9.764, 22.013], [3.35, 6.292, 15.222], [5.259, 10.096, 16.385], [5.871, 1.399, 13.394], [9.058, 6.565, 15.832], [6.563, 4.532, 20.164], [4.975, 2.885, 16.34], [7.733, 6.965, 14.001], [3.725, 2.734, 18.16], [0.488, 4.726, 12.94], [1.468, 6.27, 18.14], [6.451, 2.594, 11.757], [4.052, 1.048, 15.91], [7.792, 8.3, 16.292], [3.808, 9.801, 18.022], [6.555, 6.332, 18.207], [2.473, 1.0, 18.403], [5.14, 6.003, 14.536], [2.153, 7.84, 14.494], [7.813, 8.886, 14.336], [9.955, 8.433, 14.693], [3.647, 7.418, 16.801], [3.178, 4.584, 16.329]]}, "structure_after_r2SCAN": {"cell_angstrom": [10.5, 10.5, 29.0], "elements": "Si O Si O O Si Si O Si O O O O Si O Si O O O O Si O Si O O Si Si Si O O O O Si O O Si O O O Si O O O Si O Si O O O O O O O Si Si O O O O O O O Si Si Si O Si O O Si O O Hf Hf Hf Hf Hf O O O Hf Hf O Hf Hf O O O O O O Hf O O O O O O Hf Hf O Hf O O O O O O Hf O O O Hf O Hf O Hf Hf O O O O O Hf O Hf O O O O O Hf Hf O Hf Hf O O O O O O O O Zr Zr Tm Tm O Tm O O Zr O O O O O O Tm O O Zr O O O", "tags": "1111001010010000000001011110000101010010101000101011001100011111111100112221222221112211211212121111121211121212221211212212121212211221211121221111111111111111111111", "positions_angstrom": [[7.074, 4.782, 8.935], [6.72, 5.424, 11.832], [0.924, 2.05, 11.516], [2.014, 0.883, 11.42], [0.617, 8.298, 5.661], [5.634, 7.336, 8.342], [5.81, 4.107, 11.267], [6.863, 6.361, 8.791], [9.753, 8.056, 11.193], [8.092, 10.269, 7.737], [0.619, 5.64, 5.797], [5.076, 8.031, 9.639], [3.835, 1.949, 5.171], [0.667, 4.243, 6.627], [4.625, 6.351, 7.516], [8.202, 0.136, 6.143], [4.425, 3.103, 7.412], [7.179, 9.641, 5.331], [0.771, 4.534, 8.225], [8.822, 2.155, 8.372], [4.677, 1.736, 8.251], [5.751, 4.183, 9.641], [8.435, 2.931, 7.005], [2.512, 8.717, 9.452], [8.87, 4.985, 12.875], [3.221, 5.676, 11.576], [3.633, 0.932, 11.162], [1.352, 7.004, 6.257], [7.817, 1.752, 6.02], [5.42, 7.312, 5.169], [9.778, 3.491, 6.305], [-0.069, 8.406, 9.79], [3.579, 0.453, 5.814], [7.88, 0.646, 13.052], [2.006, 3.444, 6.194], [3.768, 8.481, 10.442], [9.753, 10.49, 5.662], [1.272, 7.04, 7.89], [3.564, 7.251, 11.471], [5.799, 8.831, 5.736], [4.107, 9.868, 11.143], [2.869, 7.014, 5.708], [0.957, 3.083, 12.783], [7.788, 0.97, 8.786], [6.238, 1.427, 8.575], [0.658, 9.84, 6.159], [8.293, 4.558, 9.996], [2.009, 0.063, 5.604], [0.071, 5.148, 10.932], [0.725, 9.852, 7.768], [7.897, 0.481, 10.3], [9.068, 9.346, 11.897], [3.978, 0.544, 7.392], [3.627, 3.347, 6.016], [0.615, 7.933, 13.864], [1.095, 2.894, 10.146], [5.976, 8.555, 7.329], [4.214, 4.76, 5.418], [7.401, 4.099, 7.528], [2.376, 5.621, 12.969], [0.344, 7.532, 12.287], [3.952, 1.671, 9.723], [8.359, 5.426, 11.372], [1.072, 4.466, 9.807], [8.705, 0.428, 11.678], [4.375, 4.585, 11.817], [1.114, 8.509, 8.698], [8.602, 6.976, 11.016], [4.566, 9.791, 5.253], [4.319, 6.324, 5.913], [9.981, 1.351, 11.572], [2.464, 5.218, 10.205], [6.603, 5.236, 22.046], [9.19, 3.483, 23.144], [3.94, 10.485, 23.137], [2.296, 8.811, 18.091], [9.192, 10.483, 23.142], [8.043, 1.736, 23.57], [5.194, 6.984, 21.561], [2.472, 6.985, 21.757], [1.356, 5.236, 22.048], [5.108, 6.997, 19.513], [3.809, 8.589, 19.45], [10.097, 3.466, 19.424], [9.189, 6.982, 23.144], [5.234, 5.239, 23.521], [5.872, 10.07, 14.43], [3.801, 5.48, 19.269], [-0.017, 8.738, 23.51], [0.37, 6.404, 14.57], [1.093, 5.236, 19.873], [1.356, 8.736, 22.041], [8.652, 10.577, 17.944], [8.042, 5.236, 23.572], [1.014, 1.726, 19.887], [-0.017, 5.231, 23.518], [6.109, 10.255, 17.926], [9.007, 1.764, 19.683], [6.754, 5.559, 14.068], [2.209, 5.077, 18.029], [7.659, 5.468, 15.903], [6.605, 8.731, 22.042], [9.051, 5.265, 19.577], [2.469, 3.488, 21.76], [3.808, 1.702, 19.715], [5.894, 3.784, 14.334], [4.275, 1.607, 12.432], [-0.055, 3.478, 21.562], [4.867, 3.506, 19.464], [7.724, 6.982, 21.75], [6.056, 3.775, 17.835], [5.19, 3.494, 21.561], [6.606, 1.736, 22.042], [2.469, 10.486, 21.749], [10.133, 10.531, 19.432], [5.232, 1.737, 23.509], [7.514, 1.756, 18.076], [4.844, 10.462, 19.494], [8.043, 8.729, 23.57], [1.127, 8.678, 19.889], [7.719, 3.488, 21.756], [2.793, 8.74, 23.568], [6.302, 1.787, 19.738], [3.94, 3.487, 23.147], [0.968, 10.345, 17.888], [1.354, 1.736, 22.043], [9.101, 8.712, 19.631], [2.793, 1.734, 23.568], [6.41, 1.661, 16.258], [-0.058, 10.487, 21.557], [5.234, 8.736, 23.513], [7.633, 8.757, 18.201], [7.582, 5.241, 18.1], [2.792, 5.239, 23.578], [3.941, 6.986, 23.146], [-0.194, 6.978, 19.436], [5.192, 10.482, 21.554], [8.934, 6.999, 17.816], [8.62, 3.443, 17.855], [6.356, 8.756, 19.939], [-0.051, 6.981, 21.564], [0.904, 3.546, 17.853], [-0.017, 1.731, 23.516], [7.716, 10.483, 21.76], [3.299, 6.91, 15.011], [5.007, 10.664, 16.165], [6.005, 1.789, 13.488], [9.084, 7.056, 15.712], [6.333, 5.223, 19.912], [4.717, 3.527, 16.096], [7.762, 7.373, 13.861], [3.495, 3.426, 17.934], [0.452, 4.974, 12.934], [1.247, 6.969, 17.856], [6.584, 2.832, 11.766], [3.861, 1.657, 15.666], [7.806, 8.813, 16.118], [3.574, 10.489, 17.8], [6.348, 7.013, 17.966], [2.243, 1.695, 18.132], [5.104, 6.543, 14.399], [2.126, 8.326, 14.106], [7.747, 9.3, 14.193], [9.952, 8.83, 14.522], [3.483, 8.154, 16.538], [3.056, 5.243, 16.129]]}, "notes_on_the_results": {"known_limit": "Where our DFT code holds a lanthanide's 4f shell in the core, it uses pslibrary's PAW files with an added f projector. That projector was set by agreement with VASP, so a repeat in VASP isn't wholly independent. "}, "run_times": ["melt and quench of 2 cells with the learned potential PET-MAD, 64 runs (166 atoms): 2,627 to 6,850 s each on 4 vCPUs (AMD EPYC, Intel Xeon).", "r²SCAN relaxation in our DFT code, 128 runs (166 atoms): 137 to 1,995 s each on 16 vCPUs (AMD EPYC, Intel Xeon).", "HSE06 single point in our DFT code, 4 runs (166 atoms): 693 to 1,357 s each on 16 vCPUs (AMD EPYC, Intel Xeon)."]}